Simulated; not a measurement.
{"formula": "WIr2", "space_group": "Cmcm", "property": "Mössbauer parameters", "of": {"nucleus": "193Ir"}, "method": {"name": "r²SCAN", "program": "dft", "known_error": "These runs use's own PAW data, which differ from the ground state's."}, "notes": ["Spin–orbit coupling is left out, which can move the gradients at and beside W and Ir. In our tests it moved some heavy elements' by next to nothing, and Bi's in Bi₂Se₃ by over half."], "caution": "Some of these results are doubtful; see the notes after them.", "structure": {"cell": {"a": 3.883, "b": 11.64, "c": 3.895}, "sites": [["W", "4c", 0, 0.0885, 0.25], ["Ir", "4c", 0, 0.4203, 0.25], ["Ir", "4c", 0, 0.7485, 0.25]], "relaxed_in": "r²SCAN", "starting_structure": "a calculated one from the Alexandria database"}, "values": {"sites": {"Ir1": {"isomer_shift_mm_per_s": 0.58, "quadrupole_splitting_mm_per_s": 0.48, "Vzz_1e21_V_per_m2": 2.99, "asymmetry": 0.48, "Vzz_axis": "along a"}, "Ir2": {"isomer_shift_mm_per_s": 0.49, "quadrupole_splitting_mm_per_s": -0.26, "Vzz_1e21_V_per_m2": -1.57, "asymmetry": 0.59, "Vzz_axis": "along b"}}, "mean_isomer_shift_mm_per_s": 0.54}, "ground_state": {"method": "r²SCAN", "program": "dft", "energy_above_hull_meV_per_atom": 100, "magnetic_order": "none"}, "notes_on_the_results": {"notes": ["The parameters are for atoms at rest. Velocities are for the γ ray of 73 keV. The splitting has the sign of eQVzz, for the ground level's tabulated quadrupole moment Q of +751 mb (Stone, IAEA, INDC(NDS)-0833, 2021). A site's number counts its element's sites in the structure's order.", "At Ir1, a coarser mesh of k-points changes the quadrupole splitting by 0.02 mm/s.", "At Ir2, a coarser mesh of k-points changes the quadrupole splitting by 0.01 mm/s.", "By Löwdin's projections in the DFT code, Ir1's d orbitals hold 7.88 electrons, and dxy + dx²−y² − (dxz + dyz)/2 − dz² is 0.00, with z along the axis of Vzz; Ir2's d orbitals hold 7.88 electrons, and dxy + dx²−y² − (dxz + dyz)/2 − dz² is −0.02, with z along the axis of Vzz. These counts move charge from anions to cations, so they compare only between sites with like neighbours, and to about 0.03 electron. A positive imbalance makes Vzz more positive, but uneven p orbitals, which aren't counted, often outweigh it.", "The isomer shift is against Ir metal, from the density at the nucleus by a straight line that is fitted to the measured shifts of 7 sites. So few sites make the known error itself unsure, and five of them are complex ions, which we calculated in salts of our own choice.", "The remaining notes are on the crystal's structure and ground state.", "The crystal lies 100 meV per atom above another structure of this formula, one from Alexandria in space group Pnma."]}, "run_times": {"this_property": ["r²SCAN single point with electric field gradients (6 atoms, 4,500 k-points): 63 s on 4 vCPUs (Intel Xeon).", "r²SCAN single point with electric field gradients on a coarser k-mesh as a check (6 atoms, 2,112 k-points): 81 s on 4 vCPUs (Intel Xeon).", "r²SCAN single point (6 atoms, 972 k-points): 25 s on 4 vCPUs (Intel Xeon).", "Together these used 11 vCPU-minutes."]}}